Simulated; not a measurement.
{"formula": "BaAs2O6", "space_group": "P6_3/mcm", "property": "refractive index and optical absorption", "method": {"name": "r²SCAN by independent particles, moved to HSE06's gap, without excitons, local fields, phonons or spin–orbit coupling", "program": "dft", "known_error": "In our tests on 54 crystals with direct gaps over 1.2 eV, it missed the refractive index measured below the gap by 3% on average, while Abbe numbers were about a quarter too high, and absorption near the edge was often only half the measured."}, "notes": ["The remaining notes are on the crystal's structure and ground state.", "The gap in r²SCAN is typically 20 to 30% too narrow, by our tests."], "structure": {"cell": {"a": 4.899, "c": 11.703}, "sites": [["Ba", "2a", 0, 0, 0.25], ["As", "4d", "1/3", "2/3", 0], ["O", "12k", 0.3872, 0, 0.0891]], "relaxed_in": "r²SCAN", "starting_structure": "a calculated one from the Open Quantum Materials Database"}, "values": {"refractive_index_at_long_wavelengths": 1.8, "electronic_permittivity": 3.26, "refractive_index_at_589_nm": 1.83, "refractive_index_at_589_nm_by_polarisation": {"across c": 1.83, "along c": 1.82}, "birefringence_at_long_wavelengths": 0.015, "birefringence_at_589_nm": 0.016, "abbe_number": 54, "onset_of_direct_absorption_at_1_per_μm_eV": 6.02, "onset_above_band_gap_eV": 0.59, "onset_of_direct_absorption_at_10_per_μm_eV": 6.35, "direct_absorption_at_589_nm_per_μm": 0, "efficiency_of_an_ideal_solar_cell_0.5_μm_thick_by_direct_absorption_percent": 0.0}, "ground_state": {"method": "r²SCAN", "program": "dft", "energy_above_hull_meV_per_atom": 0, "magnetic_order": "none"}, "notes_on_the_results": {"notes": ["Every transition is moved up by 1.17 eV, which makes the least direct gap 5.74 eV, as in HSE06. The band gap in HSE06 is 5.43 eV, and without phonons nothing is absorbed between the two.", "The transition across r²SCAN's least direct gap, at Γ, is forbidden or nearly so: its Kane energy 2|p|²/m is under 0.01 eV. The first transition at that point whose mean Kane energy is 1 eV or more lies 0.32 eV higher.", "Some polarisation reaches 1 per μm at 5.95 eV, and at 6.18 eV all of them do, a spread of 0.24 eV. By axis, it is first reached at 5.95 eV across c and 6.18 eV along c.", "Up to 13 eV, the mean ε₂, smoothed by 0.1 eV, has peaks of 2.6 at 7.7 eV, 2.0 at 8.8 eV, 4.3 at 10.5 eV and 4.8 at 11.9 eV.", "The onsets share the error of HSE06's gap. In our tests on crystals other than halides to which it gave 4 to 6 eV, HSE06 missed 14 measured band gaps by 0.4 eV on average, nearly always too narrow, and 28 edges of absorption by as much, either way."]}, "run_times": {"this_property": ["HSE06 single point with band energies (18 atoms, 32 k-points, bands at 3 k-points): 19 s on 16 vCPUs (AMD EPYC).", "r²SCAN single point with independent-particle optics (18 atoms, 108 k-points, 139 bands, k·p interpolation between the k-points): 41 s on 4 vCPUs (AMD EPYC).", "r²SCAN single point with independent-particle optics (18 atoms, 108 k-points, 1 k-point for the optics, 44 empty bands): 13 s on 4 vCPUs (AMD EPYC).", "Together these used 8.7 vCPU-minutes."]}}